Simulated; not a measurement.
{"formula": "Mg2Ru5GaB2", "space_group": "Pmc2_1", "property": "electric field gradients and quadrupole couplings", "method": {"name": "r²SCAN", "program": "dft", "known_error": "In our tests on 74 crystals, none a known magnet or with a U, 83 quadrupole couplings lay typically 10% from the measured ones, but small ones can be far off, and in four salts with nearly degenerate d orbitals Fe's Mössbauer splittings were mostly 1.6 to 3 times too large."}, "notes": ["The gradients are for atoms at rest. Vzz is the tensor's principal value of largest size. A coupling is the size of eQVzz/h, for the isotope's tabulated quadrupole moment Q (Stone, IAEA, INDC(NDS)-0833, 2021). A site's number counts its element's sites in the structure's order.", "The gradients are those of the magnetic state, whose order, uneven filling of the orbitals or slight distortion can give a site a gradient or an asymmetry that the structure's symmetry forbids. Where it makes a site's atoms differ, the largest is given. An NQR line leaves out the hyperfine field of that order, which would split it."], "caution": "Some of these results are doubtful; see the notes after them.", "structure": {"cell": {"a": 2.926, "b": 9.413, "c": 9.297}, "sites": [["Mg", "2a", 0, 0.083, 0], ["Mg", "2a", 0, 0.4167, 0.3733], ["Ru", "2b", 0.5, 0.0194, 0.7492], ["Ru", "2b", 0.5, 0.1779, 0.4927], ["Ru", "2b", 0.5, 0.246, 0.1925], ["Ru", "2b", 0.5, 0.3361, 0.9196], ["Ru", "2b", 0.5, 0.4545, 0.6323], ["Ga", "2a", 0, 0.2427, 0.7139], ["B", "2a", 0, 0.1323, 0.3339], ["B", "2a", 0, 0.3867, 0.0841]], "relaxed_in": "r²SCAN", "starting_structure": "a calculated one from the Alexandria database"}, "values": {"sites": {"Mg1": {"Vzz_1e21_V_per_m2": -0.42, "asymmetry": 0.04, "isotope": "25Mg", "quadrupole_coupling_size_MHz": 2.04, "highest_NQR_line_MHz": 0.611}, "Mg2": {"Vzz_1e21_V_per_m2": -0.46, "asymmetry": 0.43, "isotope": "25Mg", "quadrupole_coupling_size_MHz": 2.22, "highest_NQR_line_MHz": 0.643}, "Ru1": {"Vzz_1e21_V_per_m2": 6.78, "asymmetry": 0.24, "isotope": "101Ru", "quadrupole_coupling_size_MHz": 75.4, "highest_NQR_line_MHz": 22.4}, "Ru2": {"Vzz_1e21_V_per_m2": 4.92, "asymmetry": 0.23, "isotope": "101Ru", "quadrupole_coupling_size_MHz": 54.7, "highest_NQR_line_MHz": 16.2}, "Ru3": {"Vzz_1e21_V_per_m2": 5.11, "asymmetry": 0.78, "isotope": "101Ru", "quadrupole_coupling_size_MHz": 56.8, "highest_NQR_line_MHz": 15.6}, "Ru4": {"Vzz_1e21_V_per_m2": 5.78, "asymmetry": 0.42, "isotope": "101Ru", "quadrupole_coupling_size_MHz": 64.3, "highest_NQR_line_MHz": 18.7}, "Ru5": {"Vzz_1e21_V_per_m2": 4.85, "asymmetry": 0.72, "isotope": "101Ru", "quadrupole_coupling_size_MHz": 53.9, "highest_NQR_line_MHz": 14.9}, "Ga": {"Vzz_1e21_V_per_m2": -2.47, "asymmetry": 0.98, "isotope": "69Ga", "quadrupole_coupling_size_MHz": 10.2, "highest_NQR_line_MHz": 5.87}, "B1": {"Vzz_1e21_V_per_m2": 0.52, "asymmetry": 0.23, "isotope": "11B", "quadrupole_coupling_size_MHz": 0.513, "highest_NQR_line_MHz": 0.259}, "B2": {"Vzz_1e21_V_per_m2": 0.36, "asymmetry": 0.62, "isotope": "11B", "quadrupole_coupling_size_MHz": 0.348, "highest_NQR_line_MHz": 0.185}}}, "ground_state": {"method": "r²SCAN", "program": "dft", "energy_above_hull_meV_per_atom": 54, "magnetic_order": "antiferromagnetic", "kind_of_order_is_decided_in_this_method": false}, "notes_on_the_results": {"notes": ["By Löwdin's projections, Ga's p orbital along the axis of Vzz holds 0.86 electrons, and the two across it 0.80 each on average. These counts move charge from anions to cations, so they compare only between sites with like neighbours, and to about 0.03 electron. In our tests an imbalance of under 0.2 electron followed the gradient poorly.", "At Mg1, Mg2, Ru1, Ru2, Ru3, Ru4, Ru5, B1 and B2, a coarser mesh of k-points may change the gradient by up to a quarter, or by 0.04 × 10²¹ V/m² where it is small.", "Where the asymmetry is near 1, Vzz's sign and axis say little.", "The remaining notes are on the crystal's structure and ground state.", "The crystal's relaxation began in space group P4/mbm with 20 atoms in the primitive cell, and didn't keep that symmetry.", "The magnetic order is undecided, since the lowest states are too close to rank with confidence. DFT often gives a metal weak moments that the real one lacks, so this one's may not be real.", "The ground state leaves out spin–orbit coupling, which is strong on Ru, and can change or remove the moments, and with them the order and any gap."]}, "run_times": {"this_property": ["r²SCAN single point with electric field gradients, 2 runs (20 atoms, spin-polarised): 2.5 min (352 k-points) and 6.8 min (750 k-points) on 16 vCPUs (Intel Xeon).", "r²SCAN single point (20 atoms, 360 k-points, spin-polarised): 6.3 min on 16 vCPUs (Intel Xeon).", "Together these used 4.2 vCPU-hours."]}}